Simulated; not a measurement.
{"material": "K on CdSe(10-10)", "family": "semiconductors under one contact", "design": {"semiconductor": "CdSe", "face": "(10-10)", "contact": "K"}, "name": "K on CdSe(10-10)", "semiconductor": "CdSe", "semiconductor_face": "(10-10)", "contact": "K", "contact_structure": "bcc", "contact_space_group": "Im-3m", "spin": "none, so any magnetic order is left out", "terminating_element": null, "segregated_element": null, "method": "Periodic cells of alternating semiconductor and contact, each with two interfaces and its own orientation of the contact, which takes the strain. The learned potential PET-MAD chose each cell's endings and arrangement. Our DFT code then relaxed all but the semiconductor's middle in r²SCAN (PAW, 480 eV). A barrier joins r²SCAN's Fermi level to the bulk's HSE06 band edges through the electrostatic potential in that middle, with spin–orbit coupling in the valence edge. It and the interface energy are means of the cell's two interfaces. The interface energy is against the bulk semiconductor and the strained contact, whose strain energy is the learned potential's, at the chemical potentials given, which are in the middle of any range that is left free, and against the pure element for any added atoms. That with no reservoir has each cell at the potentials that favour it least, of those that the two crystals allow. A relaxation has settled once its forces are under 0.12 eV/Å and the next step promises under 0.03 eV, or once they are under 0.35 eV/Å and two steps have gained under 0.03 eV.", "check_against_measurements": {"summary": "The calculated electron barriers were compared with 84 published values, for cleanly laid metals and a few silicides on 16 semiconductors, and their difference between two semiconductors under one contact was 0.42 eV off (root mean square), or 0.38 eV without two partly finished cases. Diamond, SiC, GaN and ZnO were then set aside, as their barriers had been 0.6 to 1.2 eV off in separate checks of changing the contact, and on the other eleven it was 0.30 eV off, against 0.58 eV for predicting none, with barriers that were 0.16 eV too low on average, and nearly 0.4 eV on ZnS, ZnTe and CdTe. The difference between two contacts on one III–V crystal was worse than predicting none, and so was that between two nitrides or other such compounds on Si or Ge. On Ge, counting a later comparison, six of the seven contacts that were calculated under 0.35 eV measure 0.49 to 0.60. The ordered alloys, InAs, GaSb, AlSb, AlP, BP, BAs, BeTe, CdSe, the polar faces of CdS, compound contacts on any of these but Si and Ge, hole barriers, interface energies and the effect of changing the face are unchecked.", "properties": {"electron barrier": {"bar": "missed, with an error in a change of 0.42 eV, against a bar of 0.40 and 1.50 for predicting no change, once two partly finished cases are counted", "least_change_taken_as_resolved": "0.45 eV"}}, "failed": {"a barrier's change between two contacts on one III–V crystal": "an error in a change of 0.22 eV, against a bar of 0.40 and 0.17 for predicting no change", "a barrier's change between two nitrides or other such compounds on Si or Ge": "an error in a change of 0.36 eV, against a bar of 0.40 and 0.26 for predicting no change"}}, "notes": ["every interface is clean and at 0 K; the search lets the outer 3 to 4 Å of each crystal mix, which for a reactive metal can take up most or all of the contact, as that may be only 11 Å thick", "the search is short and can miss the lowest arrangement, and the barriers have no image lowering or band bending", "the k-mesh is shifted to leave out the zone's centre, so states at a band's very edge aren't sampled; a negative barrier means that the Fermi level lies in the band, and its size is rough", "VASP supplied the band edges' small steps from the k-mesh to the true extrema, and the spin–orbit shift"], "caution": "Some of these results are doubtful; see the notes after them.", "electron_barrier_eV": -0.87, "hole_barrier_eV": 2.28, "hse06_band_gap_eV": 1.41, "interface_energy_J_per_m2": -2.37, "interface_energy_with_no_reservoir_J_per_m2": -1.78, "values_are": "means over the cells", "cells_without_a_result": 0, "barrier_standard_error_eV": 0.17, "barrier_standard_error_is": "from the difference between a cell's two interfaces", "chemical_potentials_against_the_elements_eV": {"Cd": -0.76, "Se": -0.76, "K": 0.0}, "cells": [{"contact_face": "(211)", "contact_strains_percent": [-6.0, -6.2], "area_angstrom2": 61.6, "formula": "Cd22K13Se28", "electron_barrier_eV": -0.87, "hole_barrier_eV": 2.28, "interface_energy_J_per_m2": -2.37, "rough_electron_barriers_at_the_semiconductors_upper_and_lower_faces_from_the_field_in_its_middle_eV": [-0.7, -1.04], "depth_of_the_deepest_atom_whose_bonding_differs_from_the_bulks_angstrom": 4.5, "k_mesh": [4, 4, 1], "largest_force_eV_per_angstrom": 0.078, "relaxation_settled": true, "thickest_mixed_layer_angstrom": 5.9, "contact_atoms": 13, "contact_atoms_over_3.6_angstrom_from_the_semiconductors": 0, "structure_from_the_learned_potential": {"lattice_angstrom": [[4.346, 7.089, 0.0], [-4.346, 7.089, 0.0], [2.809, 3.372, 31.812]], "species": ["Se", "K", "Se", "Se", "K", "Cd", "Cd", "Se", "K", "K", "Se", "Se", "Se", "Cd", "Cd", "Cd", "Se", "Cd", "Se", "Cd", "Se", "Cd", "Se", "Cd", "Se", "Cd", "Se", "Cd", "Se", "Cd", "Se", "Cd", "Se", "Cd", "Se", "Cd", "Se", "Cd", "Se", "Cd", "Se", "Cd", "Se", "Cd", "Se", "Cd", "Se", "Cd", "Cd", "Se", "Se", "K", "K", "K", "K", "Se", "Se", "Se", "K", "K", "K", "K", "K"], "cartesian_positions_angstrom": [[-3.096, 6.514, -16.047], [-0.76, 7.64, -13.463], [-2.821, 1.999, -15.39], [2.19, 3.755, -13.816], [-4.499, 8.347, -13.467], [-3.629, 4.365, -14.451], [3.059, 5.438, -12.027], [-3.04, 5.376, -12.069], [0.222, 9.919, -10.19], [-0.198, 4.588, -10.585], [1.736, 7.33, -10.986], [2.193, 4.139, -8.347], [-2.161, 4.22, -8.092], [2.182, 6.79, -8.349], [-2.209, 6.704, -7.436], [0.083, 3.47, -6.838], [-0.116, 0.783, -6.977], [-0.072, 10.587, -6.799], [0.066, 7.882, -7.0], [0.0, 14.177, -4.391], [0.0, 11.513, -4.391], [0.0, 7.088, -4.391], [0.0, 4.424, -4.391], [-2.173, 10.633, -3.136], [-2.173, 7.968, -3.136], [2.173, 10.633, -3.136], [2.173, 7.968, -3.136], [-2.173, 7.088, -0.627], [-2.173, 4.424, -0.627], [2.173, 7.088, -0.627], [2.173, 4.424, -0.627], [0.0, 10.633, 0.627], [0.0, 7.968, 0.627], [0.0, 3.544, 0.627], [0.0, 0.879, 0.627], [0.0, 7.088, 3.136], [0.0, 4.424, 3.136], [0.0, 14.177, 3.136], [0.0, 11.513, 3.136], [2.173, 10.633, 4.391], [2.173, 7.968, 4.391], [-2.173, 10.633, 4.391], [-2.173, 7.968, 4.391], [2.204, 7.091, 6.817], [2.188, 4.356, 6.966], [-2.165, 6.968, 6.78], [-2.251, 4.259, 7.016], [-0.124, 10.267, 8.256], [0.025, 3.523, 8.307], [0.052, 0.78, 8.202], [-0.01, 7.616, 8.244], [-2.452, 5.772, 9.951], [2.312, 5.778, 9.932], [2.294, 8.807, 10.379], [-2.55, 8.746, 11.154], [-0.086, 4.138, 10.953], [-0.115, 10.688, 10.911], [3.851, 7.562, 13.224], [-2.4, 3.036, 13.235], [2.266, 4.77, 13.339], [2.178, 7.581, 15.926], [1.577, -1.159, 14.968], [0.81, 2.406, 15.628]]}, "structure_relaxed_in_r2scan": {"lattice_angstrom": [[4.346, 7.089, 0.0], [-4.346, 7.089, 0.0], [2.807, 3.405, 31.831]], "species": ["Se", "K", "Se", "Se", "K", "Cd", "Cd", "Se", "K", "K", "Se", "Se", "Se", "Cd", "Cd", "Cd", "Se", "Cd", "Se", "Cd", "Se", "Cd", "Se", "Cd", "Se", "Cd", "Se", "Cd", "Se", "Cd", "Se", "Cd", "Se", "Cd", "Se", "Cd", "Se", "Cd", "Se", "Cd", "Se", "Cd", "Se", "Cd", "Se", "Cd", "Se", "Cd", "Cd", "Se", "Se", "K", "K", "K", "K", "Se", "Se", "Se", "K", "K", "K", "K", "K"], "cartesian_positions_angstrom": [[-3.059, 6.531, -16.039], [-0.731, 7.642, -13.456], [-2.837, 1.979, -15.491], [2.17, 3.762, -13.824], [-4.547, 8.326, -13.464], [-3.648, 4.325, -14.475], [3.081, 5.417, -11.988], [-3.007, 5.357, -12.106], [0.238, 9.912, -10.179], [-0.196, 4.588, -10.597], [1.721, 7.335, -11.012], [2.202, 4.143, -8.375], [-2.151, 4.237, -8.092], [2.184, 6.806, -8.373], [-2.2, 6.726, -7.455], [0.09, 3.47, -6.854], [-0.117, 0.787, -6.975], [-0.063, 10.589, -6.812], [0.082, 7.889, -7.0], [0.0, 14.177, -4.391], [0.0, 11.513, -4.391], [0.0, 7.088, -4.391], [0.0, 4.424, -4.391], [-2.173, 10.633, -3.136], [-2.173, 7.968, -3.136], [2.173, 10.633, -3.136], [2.173, 7.968, -3.136], [-2.173, 7.088, -0.627], [-2.173, 4.424, -0.627], [2.173, 7.088, -0.627], [2.173, 4.424, -0.627], [0.0, 10.633, 0.627], [0.0, 7.968, 0.627], [0.0, 3.544, 0.627], [0.0, 0.879, 0.627], [0.0, 7.088, 3.136], [0.0, 4.424, 3.136], [0.0, 14.177, 3.136], [0.0, 11.513, 3.136], [2.173, 10.633, 4.391], [2.173, 7.968, 4.391], [-2.173, 10.633, 4.391], [-2.173, 7.968, 4.391], [2.205, 7.078, 6.816], [2.193, 4.346, 6.966], [-2.164, 6.973, 6.788], [-2.244, 4.26, 7.014], [-0.106, 10.271, 8.255], [0.024, 3.52, 8.313], [0.052, 0.778, 8.201], [-0.004, 7.618, 8.246], [-2.442, 5.77, 9.956], [2.321, 5.764, 9.92], [2.305, 8.797, 10.408], [-2.557, 8.737, 11.158], [-0.073, 4.141, 10.961], [-0.11, 10.675, 10.913], [3.847, 7.58, 13.231], [-2.352, 3.113, 13.251], [2.271, 4.78, 13.326], [2.165, 7.627, 15.945], [1.384, -1.251, 15.098], [0.891, 2.413, 15.578]]}}], "notes_on_the_results": {"notes": ["in cell 1 the two interfaces together are rich in the semiconductor's anions, as the search could choose among a face's endings and add atoms; a real contact with fewer to draw on could have another barrier", "in cell 1 none of the contact's atoms is clear of the semiconductor's, so the Fermi level is the reacted layer's, which needn't be a metal", "at electron barriers under 0.16 eV the Fermi level is inside r²SCAN's own conduction band, whose electrons may hold the barrier up", "in its cell the two crystals have mixed, so the interface isn't abrupt: the barrier there is that of the mixed layer found, and not of the contact's own crystal and face, and the interface energy includes the heat of that reaction, as far as this thin cell and short search let it go", "the search could add or remove atoms at the chemical potentials given, as if from a reservoir, and the interface energy includes what that gained; had the two crystals been their only source, with pure elements left over, the same cells would give −1.78 J/m², or less if those elements reacted in turn", "in cell 1 the thin contact has sheared, changed its structure or lost its order, as most atoms in its middle have left its crystal's sites, and the interface energy includes what that gained", "the calculated gap is 0.2 to 0.4 eV narrower than the measured one"]}, "run_times": ["structure search with the learned potential PET-MAD (63 atoms): 401 s on 16 vCPUs (AMD EPYC).", "r²SCAN relaxation in our DFT code (63 atoms): 47 s on 16 vCPUs (AMD EPYC).", "r²SCAN single point in our DFT code (63 atoms): 160 s on 16 vCPUs (AMD EPYC)."]}